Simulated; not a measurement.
{"formula": "ZrPdAg", "space_group": "P6_3/mmc", "property": "relaxed structure and formation energy", "method": {"name": "r²SCAN", "program": "dft", "known_error": "On alloys and other crystals with few anions or none in our tests, it missed measured formation enthalpies by 0.05 eV per atom and volumes by 1.5% on average. Its competing phases and elements may have used any of our builds. Put on one zero, their energies agreed within 0.13 meV per atom in nine of ten, but about one magnetic run in fifty ended in another state."}, "notes": ["A learned potential took the relaxation's first steps, and DFT finished it. No distortion of lower symmetry was looked for, except any that an order of spins or orbitals brings, so the crystal may be unstable against one.", "The hull is built from a list of measured and predicted phases of these elements, in the same method. Most of those were relaxed by a learned potential and then loosely by DFT, which in a few left the potential's cell as it was.", "In our tests the cohesive energies of 22 transition metals missed by 0.4 eV per atom on average, and a compound carries its elements' errors in proportion.", "The states at the Fermi level are averaged over about 0.1 eV.", "The formation energy is relative to ω-Zr (lower in r²SCAN than its usual form), fcc Pd (ferromagnetic in r²SCAN, unlike the real metal; the moments lower that metal by about 10 meV per Pd atom) and fcc Ag."], "structure": {"cell": {"a": 4.746, "c": 5.562}, "sites": [["Zr", "2c", "1/3", "2/3", 0.25], ["Pd", "2d", "1/3", "2/3", 0.75], ["Ag", "2a", 0, 0, 0]], "relaxed_in": "r²SCAN", "before_relaxation": {"source": "a calculated one from the Alexandria database", "space_group": "P6_3/mmc", "cell": {"a": 4.798, "c": 5.575}, "sites": [["Zr", "2c", "1/3", "2/3", 0.25], ["Pd", "2d", "1/3", "2/3", 0.75], ["Ag", "2a", 0, 0, 0]]}}, "values": {"formation_energy_eV_per_atom": -0.418, "energy_above_hull_meV_per_atom": 49, "cohesive_energy_eV_per_atom": 4.64, "band_gap_eV": 0.0, "states_at_fermi_level_per_eV_per_atom": 0.63, "unenhanced_sommerfeld_coefficient_mJ_per_K2_per_mol_of_atoms": 1.48, "density_g_per_cm3": 9.35, "volume_Å3_per_atom": 18.08, "magnetic_order": "none", "dimensions_of_bonding": 3, "is_polar": false, "nearest_neighbours_Å": {"Zr–Pd": 2.74, "Ag–Ag": 2.78}, "neighbours": {"Zr": "5 Pd (3 at 2.74 and 2 at 2.78 Å) and 6 Ag at 3.07 Å", "Pd": "5 Zr (3 at 2.74 and 2 at 2.78 Å) and 6 Ag at 3.07 Å", "Ag": "2 Ag at 2.78 Å (180° apart), 6 Zr at 3.07 Å and 6 Pd at 3.07 Å"}, "shortest_distances_of_other_pairs_Å": {"Zr–Zr": 3.9, "Pd–Pd": 3.9}, "lowest_mixture_of_other_formulas": [{"formula": "Zr2Pd3Ag", "space_group": "P4mm", "share_of_atoms": 0.667, "formation_energy_eV_per_atom": -0.649, "structure_is_from": "OQMD"}, {"formula": "ZrAg", "space_group": "P4/nmm", "share_of_atoms": 0.222, "formation_energy_eV_per_atom": -0.123, "structure_is_from": "the Materials Project"}, {"formula": "Ag", "share_of_atoms": 0.111}], "energy_above_that_mixture_meV_per_atom": 42}, "notes_on_the_results": {"notes": ["The crystal lies 49 meV per atom above another structure of this formula, one from OQMD in space group I4mm. That structure has a formation energy of −0.468 eV per atom and 18.0 Å³ per atom, and is listed with 3 atoms in its primitive cell. On its own mesh of k-points, that structure's gap is zero in r²SCAN.", "No lower state came from starting with parallel or opposed spins."]}, "run_times": {"relaxation_and_ground_state": ["The learned potential PET-MAD, first guess at the structure, which DFT may not use (6 atoms): 12 s on 4 vCPUs (AMD EPYC).", "r²SCAN single point, 12 runs: from 6 s (6 atoms, 448 k-points, light settings) to 22 s (12 atoms, 256 k-points, spin-polarised, light settings) on 4 vCPUs, summing to 2.5 min.", "r²SCAN single point, 5 runs (12 atoms, spin-polarised, light settings): from 8 s (256 k-points) to 12 s (224 k-points) on 16 vCPUs (AMD EPYC), summing to 50 s.", "r²SCAN relaxation (6 atoms, 448 k-points, 5 steps): 14 s on 4 vCPUs (Intel Xeon).", "r²SCAN single point with band energies (6 atoms, 567 k-points, bands at 176 k-points): 18 s on 4 vCPUs (Intel Xeon).", "Together these used 26 vCPU-minutes."]}}